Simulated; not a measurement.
{"formula": "InSb2S4F", "space_group": "C2/m", "property": "surface energy and band edges", "of": {"face": "(1 0 -1)", "termination": "S, with SbF at 0.15 Å beneath it as cut"}, "method": {"name": "r²SCAN+rVV10 on a slab, with HSE06 for the band edges that are marked so", "program": "dft", "known_error": "In our tests on ten faces, ionisation energies were on average 0.4 eV off in HSE06 and 0.8 in r²SCAN, and up to 1.1 and 1.7 too low (MgO), and seven faces' affinities 0.3 and 0.4 eV off on average, and up to 0.9 and 1.2; the surface energy is untested."}, "notes": ["Layers, chains or molecules can stay where the learned potential left them, with forces under the limit, so the outer atoms' moves are unsure.", "The cut breaks only long contacts, 6.0 Sb–S (3.19 Å) per nm², for the two new faces together.", "The slab is bare and stoichiometric. A learned potential (PET-OMat) chose its cut and starting positions, from which r²SCAN+rVV10 relaxed it, with its middle held. A reconstruction may have been missed.", "The values leave out spin–orbit coupling.", "The remaining notes are on the crystal's structure and ground state.", "The gap in r²SCAN+rVV10 is typically 20 to 30% too narrow, by our tests."], "caution": "Some of these results are doubtful; see the notes after them.", "values": {"surface_energy_J_per_m2": 0.22, "ionisation_energy_eV": 5.78, "electron_affinity_eV": 4.34, "ionisation_energy_hse06_eV": 6.02, "electron_affinity_hse06_eV": 4.12, "gap_at_face_eV": 1.45, "tensile_surface_stress_averaged_over_directions_N_per_m": 0.4, "outer_atoms_move_out_from_slab_middle_A": {"S": 0.47}}, "structure": {"cell": {"a": 19.84, "b": 3.77, "c": 10.92, "beta": 116.94}, "sites": [["In", "4i", 0.164, 0, 0.4598], ["Sb", "4i", 0.1982, 0, 0.0963], ["Sb", "4i", 0.4464, 0, 0.2446], ["S", "4i", 0.0355, 0, 0.2483], ["S", "4i", 0.1844, 0, 0.855], ["S", "4i", 0.2921, 0, 0.6605], ["S", "4i", 0.4075, 0, 0.9952], ["F", "4i", 0.3712, 0, 0.4718]], "relaxed_in": "r²SCAN+rVV10", "starting_structure": "a calculated one from the Open Quantum Materials Database", "slab": {"atoms": 48, "thickness_A": 16.3, "surface_cell": {"a": 3.77, "b": 17.79, "gamma": 90.0}}}, "ground_state": {"method": "r²SCAN+rVV10", "program": "dft", "energy_above_hull_meV_per_atom": 52, "magnetic_order": "none"}, "notes_on_the_results": {"notes": ["Relaxing moves F atoms by up to 1.1 Å, so the values are of a face that has rearranged, and may no longer end as it was cut.", "The surface stress isn't converged with thickness: a thinner slab gives -0.3 N/m."]}, "run_times": {"this_property": ["The learned potential PET-OMat, first guess at the structure, which DFT may not use (16 atoms): 12 s on 4 vCPUs (AMD EPYC).", "The learned potential PET-OMat, screening and relaxations of candidate slabs, 3 runs (at most 128 atoms): from 54 s (1 face) to 4.2 min (13 faces) on 16 vCPUs, summing to 6.5 min.", "r²SCAN+rVV10 relaxation in a fixed cell, 8 runs (cell with vacuum): from 22 s (32 atoms, 10 k-points, 8 steps) to 2.5 min (48 atoms, 10 k-points, 19 steps) on 16 vCPUs, summing to 7.9 min.", "r²SCAN+rVV10 single point, 13 runs (cell with vacuum): from 8 s (32 atoms, 8 k-points) to 35 s (32 atoms, 12 k-points) on 16 vCPUs, summing to 4.0 min.", "r²SCAN+rVV10 single point, 4 runs: from 18 s (16 atoms, 36 k-points) to 57 s (32 atoms, 4 k-points, cell with vacuum) on 4 vCPUs (Intel Xeon), summing to 2.1 min.", "r²SCAN+rVV10 single point with band energies, 4 runs (48 atoms, 12 k-points, cell with vacuum): from 32 s (bands at 21 k-points) to 2.0 min (bands at 24 k-points) on 16 vCPUs, summing to 4.0 min.", "r²SCAN+rVV10 single point with band energies, 2 runs (16 atoms, bands at 1 k-point): 11 s (24 k-points) and 22 s (48 k-points) on 4 vCPUs (Intel Xeon).", "HSE06 single point with band energies (16 atoms, 48 k-points, bands at 4 k-points): 59 s on 16 vCPUs (AMD EPYC).", "HSE06 single point, 4 runs (32 atoms, cell with vacuum): from 51 s (8 k-points) to 77 s (4 k-points) on 16 vCPUs, summing to 4.1 min.", "Together these used 7.5 vCPU-hours.", "These runs were for 4 cuts of its faces together."]}}